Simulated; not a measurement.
{"material": "amorphous Si₀.₉Ta₀.₁O₁.₇₆N₀.₂ on 4H-SiC", "family": "amorphous insulators on GaN and silicon carbide", "design": {"channel": "4H-SiC", "host": "Si", "guest": "Ta", "share": 0.1, "nitrogen": 0.1}, "what": "one periodic stack of amorphous Si₀.₉Ta₀.₁O₁.₇₆N₀.₂ and 4H-SiC(0001), with two interfaces", "formula": "Ta4C120H24N8O76Si153", "method": "Quenched from the melt with the learned potential PET-MAD, and partly relaxed in r²SCAN with the channel's inner planes held. The barriers use this stack's line-up, HSE06 edges for the channel, and dielectric-dependent PBE0 edges for the vibrating glass. The channel is two mirrored halves, whose backs are capped with hydrogen and face each other across a gap.", "check_against_measurements": {"summary": "Barriers for holes were compared with 18 photoemission values from three groups, mostly of simple oxides on GaN. A change of insulator within one group's values was 0.63 eV off, against 1.03 eV for predicting no change, but among the metal oxides alone it was hardly better than predicting no change. Barriers for electrons failed the same check (1.6 eV off, no better than no change), and oxynitrides, the interface's own dipole and the other properties are unchecked.", "properties": {"barrier for holes": {"bar": "missed, with an error in a change of 0.63 eV, where 0.5 was allowed and predicting no change gives 1.03", "least_change_taken_as_resolved": "0.65 eV"}}, "failed": {"barrier for electrons": "an error in a change of 1.63 eV, against a bar of 0.50 and 1.60 for predicting no change"}}, "known_limit": "Against 12 measured cases on GaN and SiC, ten of this method's conduction edges were within about 0.8 eV, as often high as low. MgO's was about 3 eV too low, and that of an oxide of Al and Ti 1.5 eV too high. So a change in the barrier for electrons between insulators was no better than predicting none.", "caveats": ["By our own rule, a cell is partly crystallised if its cations' strongest Bragg peak is over half a perfect crystal's. Glassy ones have 0.15 to 0.4 of it, and some lie between.", "The hybrid's gaps of these glasses can miss those of real films by about 2 eV either way. Silica's is 9.9 eV against a measured 8.9 (Afanas'ev and Stesmans, 2000), and MgO's barriers on GaN are 2.3 eV for holes and 0.1 for electrons, against a measured 1.2 and 2.8 (Supardan and colleagues, 2019)."], "against_photoemission": "This very pair wasn't compared. In the check's SiO₂ on 4H-SiC, the insulator's conduction edge over the channel's valence edge is 0.13 eV above one group's measured value, and the barrier for holes is 0.88 eV above one group's measured value. Nitrogen moves the valence edge, and this design may miss by another amount.", "quench_ps": 13.8, "partly_crystallised": false, "strongest_bragg_peak_of_the_cations": 0.224, "barriers_ev": {"electrons": 2.267, "holes": 2.614}, "r2scan_gap_at_one_k_point_ev": 0.026, "largest_force_left_ev_angstrom": 0.103, "structure_from_learned_potential": {"lattice_angstrom": [[9.228, 5.328, 0.0], [-9.228, 5.328, 0.0], [0.0, 0.0, 47.015]], "sites_fractional": [["Si", 0.0008, 0.5048, 0.5819], ["Si", 0.1674, 0.8354, 0.582], ["Si", 0.0011, 0.0054, 0.5825], ["Si", 0.1686, 0.3422, 0.5834], ["Si", 0.335, 0.67, 0.5815], ["Si", 0.3395, 0.1718, 0.5831], ["Si", 0.5028, 0.4967, 0.5824], ["Si", 0.6718, 0.8368, 0.5853], ["Si", 0.5038, 0.006, 0.5851], ["Si", 0.6632, 0.3363, 0.5823], ["Si", 0.8365, 0.669, 0.5824], ["Si", 0.8341, 0.1686, 0.5812], ["C", 0.1685, 0.6701, 0.5677], ["C", 0.3355, 0.0021, 0.5702], ["C", 0.17, 0.1728, 0.5707], ["C", 0.3372, 0.5029, 0.569], ["C", 0.5043, 0.8381, 0.571], ["C", 0.4996, 0.3334, 0.567], ["C", 0.6685, 0.669, 0.5704], ["C", 0.8334, 0.0008, 0.5684], ["C", 0.6673, 0.1697, 0.5695], ["C", 0.8334, 0.5016, 0.5688], ["C", 0.0015, 0.8382, 0.5689], ["C", 0.0009, 0.3372, 0.569], ["Si", 0.1668, 0.6672, 0.5288], ["Si", 0.3341, 0.0004, 0.5299], ["Si", 0.1675, 0.1682, 0.53], ["Si", 0.3339, 0.5, 0.5294], ["Si", 0.5013, 0.8348, 0.5302], ["Si", 0.4997, 0.3332, 0.5285], ["Si", 0.667, 0.6674, 0.53], ["Si", 0.8328, 0.9993, 0.5292], ["Si", 0.6662, 0.1669, 0.5296], ["Si", 0.8331, 0.5, 0.5293], ["Si", 1.0, 0.8342, 0.5293], ["Si", 0.0002, 0.3341, 0.5292], ["C", 0.1667, 0.5, 0.516], ["C", 0.3333, 0.8333, 0.516], ["C", 0.1667, 1.0, 0.516], ["C", 0.3333, 0.3333, 0.516], ["C", 0.5, 0.6667, 0.516], ["C", 0.5, 0.1667, 0.516], ["C", 0.6667, 0.5, 0.516], ["C", 0.8333, 0.8333, 0.516], ["C", 0.6667, 1.0, 0.516], ["C", 0.8333, 0.3333, 0.516], ["C", 0.0, 0.6667, 0.516], ["C", 0.0, 0.1667, 0.516], ["Si", 0.1667, 0.5, 0.4758], ["Si", 0.3333, 0.8333, 0.4758], ["Si", 0.1667, 1.0, 0.4758], ["Si", 0.3333, 0.3333, 0.4758], ["Si", 0.5, 0.6667, 0.4758], ["Si", 0.5, 0.1667, 0.4758], ["Si", 0.6667, 0.5, 0.4758], ["Si", 0.8333, 0.8333, 0.4758], ["Si", 0.6667, 1.0, 0.4758], ["Si", 0.8333, 0.3333, 0.4758], ["Si", 0.0, 0.6667, 0.4758], ["Si", 0.0, 0.1667, 0.4758], ["C", 0.1667, 0.6667, 0.4624], ["C", 0.3333, 0.0, 0.4624], ["C", 0.1667, 0.1667, 0.4624], ["C", 0.3333, 0.5, 0.4624], ["C", 0.5, 0.8333, 0.4624], ["C", 0.5, 0.3333, 0.4624], ["C", 0.6667, 0.6667, 0.4624], ["C", 0.8333, 0.0, 0.4624], ["C", 0.6667, 0.1667, 0.4624], ["C", 0.8333, 0.5, 0.4624], ["C", 0.0, 0.8333, 0.4624], ["C", 0.0, 0.3333, 0.4624], ["Si", 0.1667, 0.6667, 0.4222], ["Si", 0.3333, 0.0, 0.4222], ["Si", 0.1667, 0.1667, 0.4222], ["Si", 0.3333, 0.5, 0.4222], ["Si", 0.5, 0.8333, 0.4222], ["Si", 0.5, 0.3333, 0.4222], ["Si", 0.6667, 0.6667, 0.4222], ["Si", 0.8333, 0.0, 0.4222], ["Si", 0.6667, 0.1667, 0.4222], ["Si", 0.8333, 0.5, 0.4222], ["Si", 0.0, 0.8333, 0.4222], ["Si", 0.0, 0.3333, 0.4222], ["C", 1.0, 0.5, 0.4089], ["C", 0.1667, 0.8333, 0.4089], ["C", 0.0, 0.0, 0.4089], ["C", 0.1667, 0.3333, 0.4089], ["C", 0.3333, 0.6667, 0.4089], ["C", 0.3333, 0.1667, 0.4089], ["C", 0.5, 0.5, 0.4089], ["C", 0.6667, 0.8333, 0.4089], ["C", 0.5, 1.0, 0.4089], ["C", 0.6667, 0.3333, 0.4089], ["C", 0.8333, 0.6667, 0.4089], ["C", 0.8333, 0.1667, 0.4089], ["Si", 1.0, 0.5, 0.3687], ["Si", 0.1667, 0.8333, 0.3687], ["Si", 0.0, 0.0, 0.3687], ["Si", 0.1667, 0.3333, 0.3687], ["Si", 0.3333, 0.6667, 0.3687], ["Si", 0.3333, 0.1667, 0.3687], ["Si", 0.5, 0.5, 0.3687], ["Si", 0.6667, 0.8333, 0.3687], ["Si", 0.5, 1.0, 0.3687], ["Si", 0.6667, 0.3333, 0.3687], ["Si", 0.8333, 0.6667, 0.3687], ["Si", 0.8333, 0.1667, 0.3687], ["C", 0.1667, 0.6667, 0.3552], ["C", 0.3333, 0.0, 0.3552], ["C", 0.1667, 0.1667, 0.3552], ["C", 0.3333, 0.5, 0.3552], ["C", 0.5, 0.8333, 0.3552], ["C", 0.5, 0.3333, 0.3552], ["C", 0.6667, 0.6667, 0.3552], ["C", 0.8333, 0.0, 0.3552], ["C", 0.6667, 0.1667, 0.3552], ["C", 0.8333, 0.5, 0.3552], ["C", 0.0, 0.8333, 0.3552], ["C", 0.0, 0.3333, 0.3552], ["H", 0.1667, 0.6667, 0.3325], ["H", 0.3333, 0.0, 0.3325], ["H", 0.1667, 0.1667, 0.3325], ["H", 0.3333, 0.5, 0.3325], ["H", 0.5, 0.8333, 0.3325], ["H", 0.5, 0.3333, 0.3325], ["H", 0.6667, 0.6667, 0.3325], ["H", 0.8333, 0.0, 0.3325], ["H", 0.6667, 0.1667, 0.3325], ["H", 0.8333, 0.5, 0.3325], ["H", 0.0, 0.8333, 0.3325], ["H", 0.0, 0.3333, 0.3325], ["Si", 0.9968, 0.5008, 0.9996], ["Si", 0.1709, 0.8333, 0.9973], ["Si", 0.9989, 0.998, 0.0003], ["Si", 0.1611, 0.33, 0.0008], ["Si", 0.3368, 0.6616, 0.9971], ["Si", 0.3297, 0.174, 0.9975], ["Si", 0.5029, 0.5028, 0.0009], ["Si", 0.6694, 0.8346, 0.0002], ["Si", 0.5028, 0.0086, 0.9984], ["Si", 0.6695, 0.3392, 0.0004], ["Si", 0.834, 0.6673, 0.0014], ["Si", 0.8286, 0.1655, 0.9987], ["C", 0.1703, 0.6663, 0.0111], ["C", 0.3331, 0.0047, 0.0107], ["C", 0.1644, 0.1656, 0.0137], ["C", 0.3323, 0.4979, 0.0133], ["C", 0.4993, 0.8353, 0.0112], ["C", 0.4994, 0.3337, 0.0126], ["C", 0.6682, 0.6691, 0.0143], ["C", 0.8339, 0.0021, 0.0132], ["C", 0.6671, 0.1702, 0.0134], ["C", 0.8342, 0.502, 0.0151], ["C", 0.004, 0.8334, 0.0127], ["C", 0.9958, 0.3329, 0.0125], ["Si", 0.1677, 0.6668, 0.0526], ["Si", 0.3331, 0.0011, 0.0524], ["Si", 0.1666, 0.1663, 0.0536], ["Si", 0.333, 0.4999, 0.0534], ["Si", 0.4994, 0.8335, 0.0526], ["Si", 0.4995, 0.3328, 0.0532], ["Si", 0.6669, 0.6671, 0.054], ["Si", 0.8335, 0.0007, 0.0535], ["Si", 0.6669, 0.1673, 0.0534], ["Si", 0.8335, 0.5001, 0.0542], ["Si", 0.0014, 0.8333, 0.0533], ["Si", 0.9987, 0.3331, 0.0532], ["C", 0.1667, 0.5, 0.0668], ["C", 0.3333, 0.8333, 0.0668], ["C", 0.1667, 1.0, 0.0668], ["C", 0.3333, 0.3333, 0.0668], ["C", 0.5, 0.6667, 0.0668], ["C", 0.5, 0.1667, 0.0668], ["C", 0.6667, 0.5, 0.0668], ["C", 0.8333, 0.8333, 0.0668], ["C", 0.6667, 1.0, 0.0668], ["C", 0.8333, 0.3333, 0.0668], ["C", 0.0, 0.6667, 0.0668], ["C", 0.0, 0.1667, 0.0668], ["Si", 0.1667, 0.5, 0.1071], ["Si", 0.3333, 0.8333, 0.1071], ["Si", 0.1667, 1.0, 0.1071], ["Si", 0.3333, 0.3333, 0.1071], ["Si", 0.5, 0.6667, 0.1071], ["Si", 0.5, 0.1667, 0.1071], ["Si", 0.6667, 0.5, 0.1071], ["Si", 0.8333, 0.8333, 0.1071], ["Si", 0.6667, 1.0, 0.1071], ["Si", 0.8333, 0.3333, 0.1071], ["Si", 0.0, 0.6667, 0.1071], ["Si", 0.0, 0.1667, 0.1071], ["C", 0.1667, 0.6667, 0.1205], ["C", 0.3333, 0.0, 0.1205], ["C", 0.1667, 0.1667, 0.1205], ["C", 0.3333, 0.5, 0.1205], ["C", 0.5, 0.8333, 0.1205], ["C", 0.5, 0.3333, 0.1205], ["C", 0.6667, 0.6667, 0.1205], ["C", 0.8333, 0.0, 0.1205], ["C", 0.6667, 0.1667, 0.1205], ["C", 0.8333, 0.5, 0.1205], ["C", 0.0, 0.8333, 0.1205], ["C", 0.0, 0.3333, 0.1205], ["Si", 0.1667, 0.6667, 0.1607], ["Si", 0.3333, 0.0, 0.1607], ["Si", 0.1667, 0.1667, 0.1607], ["Si", 0.3333, 0.5, 0.1607], ["Si", 0.5, 0.8333, 0.1607], ["Si", 0.5, 0.3333, 0.1607], ["Si", 0.6667, 0.6667, 0.1607], ["Si", 0.8333, 0.0, 0.1607], ["Si", 0.6667, 0.1667, 0.1607], ["Si", 0.8333, 0.5, 0.1607], ["Si", 0.0, 0.8333, 0.1607], ["Si", 0.0, 0.3333, 0.1607], ["C", 1.0, 0.5, 0.1739], ["C", 0.1667, 0.8333, 0.1739], ["C", 0.0, 0.0, 0.1739], ["C", 0.1667, 0.3333, 0.1739], ["C", 0.3333, 0.6667, 0.1739], ["C", 0.3333, 0.1667, 0.1739], ["C", 0.5, 0.5, 0.1739], ["C", 0.6667, 0.8333, 0.1739], ["C", 0.5, 1.0, 0.1739], ["C", 0.6667, 0.3333, 0.1739], ["C", 0.8333, 0.6667, 0.1739], ["C", 0.8333, 0.1667, 0.1739], ["Si", 1.0, 0.5, 0.2142], ["Si", 0.1667, 0.8333, 0.2142], ["Si", 0.0, 0.0, 0.2142], ["Si", 0.1667, 0.3333, 0.2142], ["Si", 0.3333, 0.6667, 0.2142], ["Si", 0.3333, 0.1667, 0.2142], ["Si", 0.5, 0.5, 0.2142], ["Si", 0.6667, 0.8333, 0.2142], ["Si", 0.5, 1.0, 0.2142], ["Si", 0.6667, 0.3333, 0.2142], ["Si", 0.8333, 0.6667, 0.2142], ["Si", 0.8333, 0.1667, 0.2142], ["C", 0.1667, 0.6667, 0.2276], ["C", 0.3333, 0.0, 0.2276], ["C", 0.1667, 0.1667, 0.2276], ["C", 0.3333, 0.5, 0.2276], ["C", 0.5, 0.8333, 0.2276], ["C", 0.5, 0.3333, 0.2276], ["C", 0.6667, 0.6667, 0.2276], ["C", 0.8333, 0.0, 0.2276], ["C", 0.6667, 0.1667, 0.2276], ["C", 0.8333, 0.5, 0.2276], ["C", 0.0, 0.8333, 0.2276], ["C", 0.0, 0.3333, 0.2276], ["H", 0.1667, 0.6667, 0.2504], ["H", 0.3333, 0.0, 0.2504], ["H", 0.1667, 0.1667, 0.2504], ["H", 0.3333, 0.5, 0.2504], ["H", 0.5, 0.8333, 0.2504], ["H", 0.5, 0.3333, 0.2504], ["H", 0.6667, 0.6667, 0.2504], ["H", 0.8333, 0.0, 0.2504], ["H", 0.6667, 0.1667, 0.2504], ["H", 0.8333, 0.5, 0.2504], ["H", 0.0, 0.8333, 0.2504], ["H", 0.0, 0.3333, 0.2504], ["Si", 0.8548, 0.0265, 0.6324], ["N", 0.9495, 0.7855, 0.7139], ["O", 0.313, 0.9477, 0.9114], ["O", 0.3097, 0.4716, 0.7018], ["Ta", 0.5794, 0.2462, 0.7595], ["O", 0.5756, 0.4125, 0.7728], ["O", 0.3661, 0.1513, 0.762], ["O", 0.8045, 0.1507, 0.9639], ["O", 0.1922, 0.8787, 0.8584], ["O", 0.3275, 0.414, 0.9264], ["O", 0.8442, 0.5403, 0.9197], ["Si", 0.4912, 0.3275, 0.635], ["N", 0.7149, 0.7946, 0.8062], ["N", 0.943, 0.3927, 0.8879], ["Si", 0.3382, 0.9587, 0.8775], ["O", 0.8348, 0.905, 0.9186], ["Si", 0.9599, 0.6478, 0.6965], ["O", 0.1635, 0.3756, 0.6172], ["Si", 0.1723, 0.5233, 0.6308], ["O", 0.5206, 0.0391, 0.9639], ["O", 0.1348, 0.8073, 0.7591], ["O", 0.3063, 0.811, 0.7969], ["O", 0.4082, 0.1222, 0.8651], ["Si", 0.0244, 0.8562, 0.7473], ["O", 0.5681, 0.8853, 0.6653], ["Si", 0.2276, 0.2632, 0.9437], ["O", 0.015, 0.291, 0.6798], ["O", 0.5891, 0.2585, 0.7195], ["O", 0.1084, 0.0312, 0.7422], ["O", 0.3143, 0.1981, 0.9628], ["Si", 0.6375, 0.3776, 0.6941], ["O", 0.8096, 0.4909, 0.694], ["Si", 0.5808, 0.4431, 0.8114], ["O", 0.579, 0.2864, 0.6636], ["O", 0.1868, 0.8313, 0.9625], ["Si", 0.8399, 0.8554, 0.7031], ["O", 0.7919, 0.3441, 0.7623], ["O", 0.0038, 0.7014, 0.6638], ["O", 0.8956, 0.0722, 0.8243], ["Si", 0.9625, 0.3906, 0.7665], ["O", 0.5433, 0.0854, 0.781], ["O", 0.5098, 0.4744, 0.6159], ["O", 0.8407, 0.0218, 0.7687], ["Si", 0.6743, 0.8405, 0.9318], ["O", 0.0296, 0.3755, 0.736], ["O", 0.5679, 0.296, 0.8241], ["Si", 0.4772, 0.9226, 0.7932], ["N", 0.4394, 0.4664, 0.8099], ["O", 0.6676, 0.3644, 0.8775], ["O", 0.318, 0.6575, 0.6157], ["Si", 0.4334, 0.4767, 0.6807], ["O", 0.7037, 0.9039, 0.8611], ["Si", 0.8317, 0.5111, 0.9529], ["O", 0.3514, 0.64, 0.9622], ["O", 0.8363, 0.1542, 0.6155], ["Si", 0.1701, 0.8252, 0.9281], ["O", 0.7531, 0.5623, 0.8113], ["Si", 0.8402, 0.7353, 0.8063], ["Ta", 0.5503, 0.0536, 0.6605], ["Si", 0.7659, 0.286, 0.8883], ["O", 0.6888, 0.3655, 0.9656], ["O", 0.8613, 0.6669, 0.6164], ["O", 0.9791, 0.2871, 0.7888], ["O", 0.1468, 0.8201, 0.6163], ["Si", 0.4296, 0.5646, 0.9436], ["O", 0.628, 0.9579, 0.9237], ["Si", 0.9955, 0.9744, 0.9319], ["O", 0.3814, 0.3434, 0.6588], ["O", 0.5235, 0.6157, 0.7582], ["O", 0.0404, 0.7219, 0.8137], ["O", 0.6394, 0.3362, 0.6158], ["Si", 0.6621, 0.0979, 0.943], ["O", 0.4951, 0.6187, 0.6604], ["Si", 0.2224, 0.1656, 0.7633], ["O", 0.69, 0.216, 0.9193], ["O", 0.9914, 0.0202, 0.6169], ["O", 0.9544, 0.6396, 0.869], ["O", 0.8331, 0.653, 0.9668], ["O", 0.7194, 0.8154, 0.7268], ["O", 0.9727, 0.5027, 0.9652], ["O", 0.0804, 0.6108, 0.7082], ["Si", 0.6001, 0.9748, 0.8557], ["O", 0.7388, 0.1505, 0.6812], ["Si", 0.6249, 0.7789, 0.6548], ["O", 0.3617, 0.1854, 0.6172], ["Si", 0.1394, 0.7209, 0.7874], ["N", 0.6786, 0.1551, 0.8606], ["O", 0.7666, 0.7931, 0.6718], ["Si", 0.0068, 0.6777, 0.6308], ["N", 0.921, 0.8362, 0.8367], ["Ta", 0.1261, 0.4586, 0.7011], ["O", 0.1458, 0.3139, 0.9664], ["O", 0.918, 0.0312, 0.6991], ["Si", 0.0309, 0.7726, 0.8479], ["Si", 0.9564, 0.1274, 0.7927], ["O", 0.5265, 0.859, 0.7668], ["O", 0.2956, 0.3415, 0.7565], ["Si", 0.9708, 0.5544, 0.897], ["Si", 0.5729, 0.235, 0.8558], ["O", 0.5478, 0.6813, 0.9215], ["O", 0.8916, 0.7834, 0.7716], ["N", 0.0216, 0.5305, 0.6182], ["N", 0.7011, 0.8559, 0.6215], ["O", 0.5633, 0.477, 0.6988], ["O", 0.5112, 0.0196, 0.6193], ["O", 0.0708, 0.5559, 0.7769], ["O", 0.4412, 0.8905, 0.8704], ["O", 0.5102, 0.5142, 0.9665], ["O", 0.6797, 0.8307, 0.9661], ["O", 0.185, 0.5521, 0.6636], ["Si", 0.8772, 0.1264, 0.6782], ["Si", 0.8059, 0.9059, 0.8354], ["O", 0.1137, 0.1351, 0.7898], ["O", 0.5613, 0.9398, 0.8219], ["O", 0.1147, 0.1396, 0.9221], ["O", 0.1249, 0.6728, 0.9126], ["Ta", 0.6763, 0.8187, 0.7665], ["Si", 0.435, 0.4654, 0.7748], ["O", 0.0467, 0.8657, 0.9206], ["O", 0.3897, 0.9981, 0.6779], ["O", 0.9943, 0.9876, 0.9661]]}, "structure_after_r2scan": {"lattice_angstrom": [[9.228, 5.328, 0.0], [-9.228, 5.328, 0.0], [0.0, 0.0, 47.015]], "sites_fractional": [["Si", 0.9999, 0.5017, 0.5823], ["Si", 0.166, 0.833, 0.5826], ["Si", 0.0004, 0.0026, 0.5828], ["Si", 0.1671, 0.3387, 0.5836], ["Si", 0.3336, 0.6671, 0.5823], ["Si", 0.3371, 0.1683, 0.5832], ["Si", 0.5013, 0.4945, 0.583], ["Si", 0.6696, 0.8326, 0.5853], ["Si", 0.5015, 0.0024, 0.5856], ["Si", 0.6627, 0.3343, 0.5828], ["Si", 0.8355, 0.6664, 0.5828], ["Si", 0.8325, 0.1661, 0.5818], ["C", 0.1674, 0.6676, 0.5683], ["C", 0.3336, 0.9989, 0.5706], ["C", 0.1682, 0.1697, 0.5709], ["C", 0.3357, 0.5004, 0.5695], ["C", 0.5021, 0.8347, 0.5714], ["C", 0.4981, 0.3309, 0.5675], ["C", 0.6669, 0.6654, 0.5708], ["C", 0.8318, 0.998, 0.5689], ["C", 0.6655, 0.167, 0.5701], ["C", 0.8321, 0.4988, 0.5693], ["C", 0.0, 0.8356, 0.5693], ["C", 0.9989, 0.3336, 0.5693], ["Si", 0.1671, 0.6673, 0.5291], ["Si", 0.3339, 0.9999, 0.53], ["Si", 0.1675, 0.1679, 0.53], ["Si", 0.3341, 0.4999, 0.5296], ["Si", 0.501, 0.8342, 0.5303], ["Si", 0.4998, 0.3332, 0.5288], ["Si", 0.6669, 0.6669, 0.53], ["Si", 0.8328, 0.9991, 0.5294], ["Si", 0.6662, 0.1668, 0.5298], ["Si", 0.8332, 0.4997, 0.5294], ["Si", 0.0001, 0.8341, 0.5295], ["Si", 0.0001, 0.3338, 0.5294], ["C", 0.1667, 0.5, 0.516], ["C", 0.3333, 0.8333, 0.516], ["C", 0.1667, 1.0, 0.516], ["C", 0.3333, 0.3333, 0.516], ["C", 0.5, 0.6667, 0.516], ["C", 0.5, 0.1667, 0.516], ["C", 0.6667, 0.5, 0.516], ["C", 0.8333, 0.8333, 0.516], ["C", 0.6667, 1.0, 0.516], ["C", 0.8333, 0.3333, 0.516], ["C", 0.0, 0.6667, 0.516], ["C", 0.0, 0.1667, 0.516], ["Si", 0.1667, 0.5, 0.4758], ["Si", 0.3333, 0.8333, 0.4758], ["Si", 0.1667, 1.0, 0.4758], ["Si", 0.3333, 0.3333, 0.4758], ["Si", 0.5, 0.6667, 0.4758], ["Si", 0.5, 0.1667, 0.4758], ["Si", 0.6667, 0.5, 0.4758], ["Si", 0.8333, 0.8333, 0.4758], ["Si", 0.6667, 1.0, 0.4758], ["Si", 0.8333, 0.3333, 0.4758], ["Si", 0.0, 0.6667, 0.4758], ["Si", 0.0, 0.1667, 0.4758], ["C", 0.1667, 0.6667, 0.4624], ["C", 0.3333, 0.0, 0.4624], ["C", 0.1667, 0.1667, 0.4624], ["C", 0.3333, 0.5, 0.4624], ["C", 0.5, 0.8333, 0.4624], ["C", 0.5, 0.3333, 0.4624], ["C", 0.6667, 0.6667, 0.4624], ["C", 0.8333, 0.0, 0.4624], ["C", 0.6667, 0.1667, 0.4624], ["C", 0.8333, 0.5, 0.4624], ["C", 0.0, 0.8333, 0.4624], ["C", 0.0, 0.3333, 0.4624], ["Si", 0.1667, 0.6667, 0.4222], ["Si", 0.3333, 0.0, 0.4222], ["Si", 0.1667, 0.1667, 0.4222], ["Si", 0.3333, 0.5, 0.4222], ["Si", 0.5, 0.8333, 0.4222], ["Si", 0.5, 0.3333, 0.4222], ["Si", 0.6667, 0.6667, 0.4222], ["Si", 0.8333, 0.0, 0.4222], ["Si", 0.6667, 0.1667, 0.4222], ["Si", 0.8333, 0.5, 0.4222], ["Si", 0.0, 0.8333, 0.4222], ["Si", 0.0, 0.3333, 0.4222], ["C", 1.0, 0.5, 0.4089], ["C", 0.1667, 0.8333, 0.4089], ["C", 0.0, 0.0, 0.4089], ["C", 0.1667, 0.3333, 0.4089], ["C", 0.3333, 0.6667, 0.4089], ["C", 0.3333, 0.1667, 0.4089], ["C", 0.5, 0.5, 0.4089], ["C", 0.6667, 0.8333, 0.4089], ["C", 0.5, 1.0, 0.4089], ["C", 0.6667, 0.3333, 0.4089], ["C", 0.8333, 0.6667, 0.4089], ["C", 0.8333, 0.1667, 0.4089], ["Si", 1.0, 0.5, 0.3687], ["Si", 0.1667, 0.8333, 0.3687], ["Si", 0.0, 0.0, 0.3687], ["Si", 0.1667, 0.3333, 0.3687], ["Si", 0.3333, 0.6667, 0.3687], ["Si", 0.3333, 0.1667, 0.3687], ["Si", 0.5, 0.5, 0.3687], ["Si", 0.6667, 0.8333, 0.3687], ["Si", 0.5, 1.0, 0.3687], ["Si", 0.6667, 0.3333, 0.3687], ["Si", 0.8333, 0.6667, 0.3687], ["Si", 0.8333, 0.1667, 0.3687], ["C", 0.1667, 0.6667, 0.3552], ["C", 0.3333, 0.0, 0.3552], ["C", 0.1667, 0.1667, 0.3552], ["C", 0.3333, 0.5, 0.3552], ["C", 0.5, 0.8333, 0.3552], ["C", 0.5, 0.3333, 0.3552], ["C", 0.6667, 0.6667, 0.3552], ["C", 0.8333, 0.0, 0.3552], ["C", 0.6667, 0.1667, 0.3552], ["C", 0.8333, 0.5, 0.3552], ["C", 0.0, 0.8333, 0.3552], ["C", 0.0, 0.3333, 0.3552], ["H", 0.1667, 0.6667, 0.3325], ["H", 0.3333, 0.0, 0.3325], ["H", 0.1667, 0.1667, 0.3325], ["H", 0.3333, 0.5, 0.3325], ["H", 0.5, 0.8333, 0.3325], ["H", 0.5, 0.3333, 0.3325], ["H", 0.6667, 0.6667, 0.3325], ["H", 0.8333, 0.0, 0.3325], ["H", 0.6667, 0.1667, 0.3325], ["H", 0.8333, 0.5, 0.3325], ["H", 0.0, 0.8333, 0.3325], ["H", 0.0, 0.3333, 0.3325], ["Si", 0.9966, 0.4988, 0.0005], ["Si", 0.1705, 0.8316, 0.9983], ["Si", 0.9986, 0.996, 0.0009], ["Si", 0.1608, 0.3279, 0.0013], ["Si", 0.3361, 0.6596, 0.9978], ["Si", 0.3292, 0.1719, 0.9984], ["Si", 0.502, 0.501, 0.0016], ["Si", 0.6689, 0.8329, 0.0008], ["Si", 0.5021, 0.0059, 0.9993], ["Si", 0.6684, 0.337, 0.0012], ["Si", 0.8334, 0.6656, 0.0018], ["Si", 0.8286, 0.1635, 0.9998], ["C", 0.1698, 0.6645, 0.0116], ["C", 0.3329, 0.0031, 0.0113], ["C", 0.1636, 0.1636, 0.0141], ["C", 0.3314, 0.4958, 0.0137], ["C", 0.4989, 0.8334, 0.0116], ["C", 0.4989, 0.3322, 0.0131], ["C", 0.6678, 0.6675, 0.0145], ["C", 0.8338, 0.0, 0.0136], ["C", 0.6666, 0.1686, 0.0139], ["C", 0.8336, 0.5005, 0.0154], ["C", 0.0033, 0.8315, 0.0131], ["C", 0.996, 0.3315, 0.0129], ["Si", 0.1676, 0.6663, 0.0527], ["Si", 0.3331, 0.001, 0.0526], ["Si", 0.1664, 0.1659, 0.0537], ["Si", 0.3328, 0.4994, 0.0536], ["Si", 0.4993, 0.8331, 0.0527], ["Si", 0.4994, 0.3326, 0.0534], ["Si", 0.667, 0.6669, 0.054], ["Si", 0.8335, 0.0003, 0.0536], ["Si", 0.6668, 0.1671, 0.0536], ["Si", 0.8334, 0.4999, 0.0544], ["Si", 0.0011, 0.8329, 0.0534], ["Si", 0.9987, 0.3328, 0.0534], ["C", 0.1667, 0.5, 0.0668], ["C", 0.3333, 0.8333, 0.0668], ["C", 0.1667, 1.0, 0.0668], ["C", 0.3333, 0.3333, 0.0668], ["C", 0.5, 0.6667, 0.0668], ["C", 0.5, 0.1667, 0.0668], ["C", 0.6667, 0.5, 0.0668], ["C", 0.8333, 0.8333, 0.0668], ["C", 0.6667, 1.0, 0.0668], ["C", 0.8333, 0.3333, 0.0668], ["C", 0.0, 0.6667, 0.0668], ["C", 0.0, 0.1667, 0.0668], ["Si", 0.1667, 0.5, 0.1071], ["Si", 0.3333, 0.8333, 0.1071], ["Si", 0.1667, 1.0, 0.1071], ["Si", 0.3333, 0.3333, 0.1071], ["Si", 0.5, 0.6667, 0.1071], ["Si", 0.5, 0.1667, 0.1071], ["Si", 0.6667, 0.5, 0.1071], ["Si", 0.8333, 0.8333, 0.1071], ["Si", 0.6667, 1.0, 0.1071], ["Si", 0.8333, 0.3333, 0.1071], ["Si", 0.0, 0.6667, 0.1071], ["Si", 0.0, 0.1667, 0.1071], ["C", 0.1667, 0.6667, 0.1205], ["C", 0.3333, 0.0, 0.1205], ["C", 0.1667, 0.1667, 0.1205], ["C", 0.3333, 0.5, 0.1205], ["C", 0.5, 0.8333, 0.1205], ["C", 0.5, 0.3333, 0.1205], ["C", 0.6667, 0.6667, 0.1205], ["C", 0.8333, 0.0, 0.1205], ["C", 0.6667, 0.1667, 0.1205], ["C", 0.8333, 0.5, 0.1205], ["C", 0.0, 0.8333, 0.1205], ["C", 0.0, 0.3333, 0.1205], ["Si", 0.1667, 0.6667, 0.1607], ["Si", 0.3333, 0.0, 0.1607], ["Si", 0.1667, 0.1667, 0.1607], ["Si", 0.3333, 0.5, 0.1607], ["Si", 0.5, 0.8333, 0.1607], ["Si", 0.5, 0.3333, 0.1607], ["Si", 0.6667, 0.6667, 0.1607], ["Si", 0.8333, 0.0, 0.1607], ["Si", 0.6667, 0.1667, 0.1607], ["Si", 0.8333, 0.5, 0.1607], ["Si", 0.0, 0.8333, 0.1607], ["Si", 0.0, 0.3333, 0.1607], ["C", 1.0, 0.5, 0.1739], ["C", 0.1667, 0.8333, 0.1739], ["C", 0.0, 0.0, 0.1739], ["C", 0.1667, 0.3333, 0.1739], ["C", 0.3333, 0.6667, 0.1739], ["C", 0.3333, 0.1667, 0.1739], ["C", 0.5, 0.5, 0.1739], ["C", 0.6667, 0.8333, 0.1739], ["C", 0.5, 1.0, 0.1739], ["C", 0.6667, 0.3333, 0.1739], ["C", 0.8333, 0.6667, 0.1739], ["C", 0.8333, 0.1667, 0.1739], ["Si", 1.0, 0.5, 0.2142], ["Si", 0.1667, 0.8333, 0.2142], ["Si", 0.0, 0.0, 0.2142], ["Si", 0.1667, 0.3333, 0.2142], ["Si", 0.3333, 0.6667, 0.2142], ["Si", 0.3333, 0.1667, 0.2142], ["Si", 0.5, 0.5, 0.2142], ["Si", 0.6667, 0.8333, 0.2142], ["Si", 0.5, 1.0, 0.2142], ["Si", 0.6667, 0.3333, 0.2142], ["Si", 0.8333, 0.6667, 0.2142], ["Si", 0.8333, 0.1667, 0.2142], ["C", 0.1667, 0.6667, 0.2276], ["C", 0.3333, 0.0, 0.2276], ["C", 0.1667, 0.1667, 0.2276], ["C", 0.3333, 0.5, 0.2276], ["C", 0.5, 0.8333, 0.2276], ["C", 0.5, 0.3333, 0.2276], ["C", 0.6667, 0.6667, 0.2276], ["C", 0.8333, 0.0, 0.2276], ["C", 0.6667, 0.1667, 0.2276], ["C", 0.8333, 0.5, 0.2276], ["C", 0.0, 0.8333, 0.2276], ["C", 0.0, 0.3333, 0.2276], ["H", 0.1667, 0.6667, 0.2504], ["H", 0.3333, 0.0, 0.2504], ["H", 0.1667, 0.1667, 0.2504], ["H", 0.3333, 0.5, 0.2504], ["H", 0.5, 0.8333, 0.2504], ["H", 0.5, 0.3333, 0.2504], ["H", 0.6667, 0.6667, 0.2504], ["H", 0.8333, 0.0, 0.2504], ["H", 0.6667, 0.1667, 0.2504], ["H", 0.8333, 0.5, 0.2504], ["H", 0.0, 0.8333, 0.2504], ["H", 0.0, 0.3333, 0.2504], ["Si", 0.8507, 0.0184, 0.6318], ["N", 0.9446, 0.7669, 0.7143], ["O", 0.3157, 0.9387, 0.9126], ["O", 0.307, 0.4556, 0.7037], ["Ta", 0.5781, 0.2154, 0.7587], ["O", 0.5796, 0.3838, 0.7743], ["O", 0.3657, 0.1262, 0.7666], ["O", 0.8038, 0.1469, 0.9651], ["O", 0.1958, 0.8654, 0.8599], ["O", 0.3266, 0.4101, 0.9271], ["O", 0.8457, 0.5309, 0.9201], ["Si", 0.488, 0.3206, 0.6346], ["N", 0.7166, 0.7628, 0.808], ["N", 0.9439, 0.3778, 0.8926], ["Si", 0.3423, 0.9457, 0.8786], ["O", 0.8356, 0.8981, 0.9197], ["Si", 0.9553, 0.6296, 0.6963], ["O", 0.1607, 0.368, 0.6179], ["Si", 0.1696, 0.5157, 0.6309], ["O", 0.5206, 0.0345, 0.9648], ["O", 0.1314, 0.7838, 0.7592], ["O", 0.3012, 0.7925, 0.7989], ["O", 0.4157, 0.1101, 0.8667], ["Si", 0.0225, 0.8347, 0.747], ["O", 0.568, 0.8738, 0.6668], ["Si", 0.2274, 0.2591, 0.9443], ["O", 0.0105, 0.2712, 0.6818], ["O", 0.583, 0.242, 0.7197], ["O", 0.1091, 0.0107, 0.7442], ["O", 0.3136, 0.1952, 0.9637], ["Si", 0.6309, 0.3628, 0.6939], ["O", 0.8031, 0.4744, 0.6951], ["Si", 0.5986, 0.42, 0.8106], ["O", 0.5722, 0.2709, 0.6641], ["O", 0.1888, 0.8289, 0.9637], ["Si", 0.8354, 0.837, 0.7026], ["O", 0.7885, 0.3165, 0.7641], ["O", 0.0006, 0.687, 0.6642], ["O", 0.8924, 0.0461, 0.8263], ["Si", 0.9614, 0.3675, 0.7678], ["O", 0.5447, 0.0461, 0.7766], ["O", 0.5066, 0.4704, 0.6168], ["O", 0.8328, 0.9952, 0.7719], ["Si", 0.6747, 0.8361, 0.9324], ["O", 0.0345, 0.361, 0.738], ["O", 0.5759, 0.2693, 0.8238], ["Si", 0.4737, 0.8942, 0.7935], ["N", 0.4582, 0.4496, 0.8115], ["O", 0.675, 0.352, 0.8768], ["O", 0.3164, 0.6516, 0.6169], ["Si", 0.4295, 0.4645, 0.6814], ["O", 0.696, 0.8765, 0.8619], ["Si", 0.8306, 0.5065, 0.9537], ["O", 0.3502, 0.6361, 0.963], ["O", 0.8319, 0.1482, 0.6164], ["Si", 0.1724, 0.82, 0.9294], ["O", 0.7678, 0.5393, 0.8127], ["Si", 0.8518, 0.7144, 0.8076], ["Ta", 0.5477, 0.0412, 0.661], ["Si", 0.7635, 0.27, 0.8898], ["O", 0.6876, 0.3628, 0.9665], ["O", 0.8591, 0.6626, 0.6172], ["O", 0.9768, 0.2643, 0.7909], ["O", 0.1445, 0.8158, 0.6172], ["Si", 0.4282, 0.561, 0.9441], ["O", 0.6313, 0.9557, 0.9244], ["Si", 0.997, 0.9689, 0.9325], ["O", 0.3794, 0.3329, 0.6595], ["O", 0.5369, 0.5862, 0.7591], ["O", 0.0398, 0.7154, 0.8137], ["O", 0.6378, 0.3335, 0.6166], ["Si", 0.6621, 0.0921, 0.9443], ["O", 0.4894, 0.6089, 0.6623], ["Si", 0.2213, 0.14, 0.7657], ["O", 0.6926, 0.2142, 0.9212], ["O", 0.9894, 0.0139, 0.6175], ["O", 0.9685, 0.6175, 0.8687], ["O", 0.833, 0.6493, 0.9671], ["O", 0.719, 0.798, 0.7276], ["O", 0.9709, 0.4986, 0.966], ["O", 0.0716, 0.5908, 0.7096], ["Si", 0.6, 0.9547, 0.8567], ["O", 0.7343, 0.1359, 0.6827], ["Si", 0.6209, 0.7667, 0.6548], ["O", 0.358, 0.179, 0.6175], ["Si", 0.1371, 0.7009, 0.7874], ["N", 0.6821, 0.1357, 0.8636], ["O", 0.7591, 0.7726, 0.6721], ["Si", 0.0046, 0.6714, 0.6308], ["N", 0.9163, 0.8105, 0.8403], ["Ta", 0.1232, 0.4424, 0.7013], ["O", 0.1446, 0.3086, 0.9669], ["O", 0.9081, 0.0122, 0.6998], ["Si", 0.0363, 0.7582, 0.8487], ["Si", 0.954, 0.1042, 0.7946], ["O", 0.5152, 0.8058, 0.7716], ["O", 0.2962, 0.3169, 0.7599], ["Si", 0.9769, 0.5475, 0.899], ["Si", 0.579, 0.2169, 0.8559], ["O", 0.5476, 0.6776, 0.9223], ["O", 0.8924, 0.7651, 0.7725], ["N", 0.0192, 0.5242, 0.6191], ["N", 0.6973, 0.8474, 0.622], ["O", 0.5563, 0.4604, 0.7002], ["O", 0.5052, 0.0097, 0.6202], ["O", 0.0616, 0.5315, 0.7807], ["O", 0.4439, 0.8752, 0.8727], ["O", 0.5086, 0.512, 0.9672], ["O", 0.6788, 0.8289, 0.9666], ["O", 0.18, 0.5347, 0.6644], ["Si", 0.8706, 0.1089, 0.6782], ["Si", 0.8014, 0.878, 0.8366], ["O", 0.1107, 0.1096, 0.7923], ["O", 0.5577, 0.9319, 0.8231], ["O", 0.1149, 0.134, 0.9228], ["O", 0.1263, 0.6636, 0.9153], ["Ta", 0.6799, 0.7913, 0.7671], ["Si", 0.443, 0.4389, 0.7756], ["O", 0.048, 0.8586, 0.9217], ["O", 0.3942, 0.9842, 0.6811], ["O", 0.9944, 0.9824, 0.9666]]}, "definitions": "The barrier for holes is the channel's valence edge less the insulator's, and that for electrons is the insulator's conduction edge less the channel's. By our own rule, the glass's valence edge passes over one filled level for every 20 anions, which in oxides usually puts it 0.2 to 0.7 eV under the highest, and with nitrogen can put it further. Its conduction edge passes over up to as many empty levels that are spread over fewer than ten atoms.", "run_times": ["r²SCAN and HSE06 on the channel's crystal (8 atoms): 8 s on 16 vCPUs (Intel Xeon).", "melt, quench and vibrations of the glass with PET-MAD, 6 runs (115 atoms): 2,370 to 4,252 s each on 4 vCPUs (AMD EPYC).", "r²SCAN relaxation of the glass in the DFT code, 6 runs (115 atoms): 132 to 365 s each on 16 vCPUs (AMD EPYC, Intel Xeon).", "levels of the glass in the DFT code, once with HSE06 and twice with dielectric-dependent PBE0, 6 runs (115 atoms): 312 to 806 s each on 16 vCPUs (AMD EPYC, Intel Xeon).", "melt and quench of the insulator on the channel with PET-MAD, 10 runs (289 atoms): 1,207 to 1,641 s each on 16 vCPUs (AMD EPYC, Intel Xeon).", "r²SCAN relaxation of the stack in the DFT code, 10 runs (385 atoms): 187 to 499 s each on 16 vCPUs (AMD EPYC, Intel Xeon)."]}